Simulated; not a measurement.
{"formula": "YZr2Ir3", "space_group": "P4/mmm", "property": "electric field gradients and quadrupole couplings", "method": {"name": "r²SCAN", "program": "our DFT code", "known_error": "In our tests on 74 crystals, none a known magnet or with a U, 83 quadrupole couplings lay typically 10% from the measured ones, but small ones can be far off, and in four salts with nearly degenerate d orbitals Fe's Mössbauer splittings were mostly 1.6 to 3 times too large."}, "notes": ["The gradients are for atoms at rest. Vzz is the tensor's principal value of largest size. A coupling is the size of eQVzz/h, for the isotope's tabulated quadrupole moment Q (Stone, IAEA, INDC(NDS)-0833, 2021). A site's number counts its element's sites in the structure's order. The gradients are calculated with harder PAW data than usual, which can change the gradients at elements other than Ir by about a tenth.", "Spin–orbit coupling is left out, which can move the gradients at and beside Ir. In our tests it moved some heavy elements' by next to nothing, and Bi's in Bi₂Se₃ by over half."], "caution": "Some of these results are doubtful; see the notes after them.", "structure": {"cell": {"a": 3.252, "c": 10.603}, "sites": [["Y", "1a", 0, 0, 0], ["Zr", "2g", 0, 0, 0.3383], ["Ir", "1d", 0.5, 0.5, 0.5], ["Ir", "2h", 0.5, 0.5, 0.1936]], "relaxed_in": "r²SCAN", "starting_structure": "a calculated one from the Alexandria database"}, "values": {"sites": {"Y": {"Vzz_1e21_V_per_m2": -6.77, "asymmetry": 0.0}, "Zr": {"Vzz_1e21_V_per_m2": 0.7, "asymmetry": 0.0, "isotope": "91Zr", "quadrupole_coupling_size_MHz": 2.96, "highest_NQR_line_MHz": 0.889}}}, "ground_state": {"method": "r²SCAN", "program": "our DFT code", "energy_above_hull_meV_per_atom": 58, "magnetic_order": "antiferromagnetic", "kind_of_order_is_decided_in_this_method": false}, "notes_on_the_results": {"notes": ["The run for the nuclei lost most of the crystal's weak moments, so its values aren't those of the magnetic state.", "By Löwdin's projections, Ir1's d orbitals hold 8.05 electrons, and dxy + dx²−y² − (dxz + dyz)/2 − dz² is −0.01, with z along the axis of Vzz; Ir2's d orbitals hold 8.06 electrons, and dxy + dx²−y² − (dxz + dyz)/2 − dz² is −0.13, with z along the axis of Vzz. These counts move charge from anions to cations, so they compare only between sites with like neighbours, and to about 0.03 electron. A positive imbalance makes Vzz more positive, but uneven p orbitals, which aren't counted, often outweigh it.", "The gradient at Ir1 and Ir2 is less sure than the known error says. In our repeats of gradients over 0.3 × 10²¹ V/m² that passed our other checks, our DFT code's and VASP's sizes differed by over a quarter at 17 of 48 sites of Ni and 12 of 44 of Ir, against 4% of all others.", "At Y and Zr, a coarser mesh of k-points may change the gradient by up to a quarter, or by 0.04 × 10²¹ V/m² where it is small.", "The remaining notes are on the crystal's structure and ground state.", "The magnetic order is undecided, since the lowest states are too close to rank with confidence. Only some starts reach its moments, and DFT often gives such a metal moments that the real one lacks, so this one's may not be real.", "The moments vanish in a run with spin–orbit coupling, so the magnetic order that is given may exist only without it."]}, "run_times": {"this_property": ["Our DFT code, r²SCAN single point with electric field gradients, 2 runs (6 atoms, spin-polarised, 800 eV cutoff): 4.3 min (1,568 k-points) and 9.0 min (3,528 k-points) on 16 vCPUs (AMD EPYC).", "Our DFT code, r²SCAN single point (6 atoms, 768 k-points, spin-polarised): 84 s on 4 vCPUs (AMD EPYC).", "Together these used 3.6 vCPU-hours."]}}